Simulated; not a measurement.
{"formula": "Nb2Co6B", "space_group": "Fm-3m", "property": "altermagnetism and spin splitting", "method": {"name": "r²SCAN", "program": "dft", "known_error": "Its classing of a given order agreed with a second analysis for all 137 antiferromagnets in our tests, so it is as sure as the calculated order and structure."}, "notes": ["In the calculated order, spins are opposed in half of the Co–Co pairs at 2.51 Å and in half at 2.72 Å. The real crystal's pattern can be another.", "The remaining notes are on the crystal's structure and ground state.", "r²SCAN puts the magnetic metals Cr, Fe and Co too low in energy beside many of their compounds, so one that has been made can seem unstable, most of all where that element is among its competing phases.", "r²SCAN can give a metal moments that are too large, or that the real one lacks, and can choose the wrong order."], "caution": "The crystal's structure or ground state is in some doubt; see the notes after the results.", "structure": {"cell": {"a": 7.386}, "sites": [["Nb", "8c", 0.25, 0.25, 0.25], ["Co", "24e", 0.2602, 0, 0], ["B", "4a", 0, 0, 0]], "relaxed_in": "r²SCAN", "starting_structure": "a calculated one from the Open Quantum Materials Database"}, "values": {"is_altermagnet": false, "largest_spin_moment_within_a_sphere_μB": 0.67}, "ground_state": {"method": "r²SCAN", "program": "dft", "energy_above_hull_meV_per_atom": 113, "magnetic_order": "antiferromagnetic", "kind_of_order_is_decided_in_this_method": false}, "notes_on_the_results": {"notes": ["It isn't an altermagnet, since an inversion takes one spin's atoms to the other's, which makes the two spins' bands the same at every k-point. None of the orders that were searched is one.", "The remaining notes are on the crystal's structure and ground state.", "The magnetic order is undecided, since the lowest states are too close to rank with confidence.", "In its magnetic order, a distortion strains the crystal by up to 1.1% and shifts atoms by up to 0.01 Å, which is averaged out in the structure that is given."]}}